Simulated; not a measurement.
{"formula": "Na2Ti3O7", "space_group": "P2_1/m", "property": "relaxed structure and ground state", "method": {"name": "r²SCAN+D4", "program": "dft", "in_general": "The crystal is relaxed with density functional theory in a plane-wave PAW code, using r²SCAN+D4, with spin. That is r²SCAN, a meta-GGA functional, with the D4 correction for dispersion forces. DFT starts from a learned potential's guess (PET-MAD or PET-OMat) where that lies near the starting structure, and from the starting structure too where the guess goes far. A few collinear magnetic orders are tried wherever a moment survives, and the relaxation keeps the starting symmetry unless such an order lowers it. All this is at 0 K, for perfectly ordered crystals, without zero-point energy, spin–orbit coupling or a Hubbard U. D4 adds an attraction between pairs of atoms, whose strength goes by their elements, their numbers of neighbours and their estimated charges, and a term for triples. For many elements the pairs' strength can change abruptly with the number of neighbours, which put steps of up to 40 meV per atom in the energies of their measured crystals as we scaled the cells. Such steps turned up with Be, Na, Mg, K, Ca, Cr, Mn, Fe, Co, Ni, Rb, Sr, Tc, Ru, Pd, In, Sn, Cs, Ba, Eu, Re, Os, Tl and Pb, though seldom with some of them. Smaller ones, of up to about 7 meV per atom, also turned up with some of the other elements, most often Mo and W."}, "notes": ["The dispersion term of r²SCAN+D4 can change abruptly with an atom's number of neighbours. As we scaled measured crystals' cells, this put steps of up to 18 meV per atom in the energies of some with Na. We didn't check this crystal or its elements' references for such a step. One could make its cell and energy wrong."], "structure": {"cell": {"a": 8.529, "b": 3.777, "c": 9.115, "beta": 101.78}, "sites": [["Na", "2e", -0.0017, 0.25, 0.1582], ["Na", "2e", 0.1816, 0.25, 0.5861], ["Ti", "2e", 0.5309, 0.25, 0.2802], ["Ti", "2e", 0.6477, 0.25, 0.9853], ["Ti", "2e", 0.7502, 0.25, 0.6765], ["O", "2e", 0.303, 0.25, 0.3166], ["O", "2e", 0.4148, 0.25, 0.0434], ["O", "2e", 0.5153, 0.25, 0.7536], ["O", "2e", 0.6495, 0.25, 0.4631], ["O", "2e", 0.7193, 0.25, 0.1883], ["O", "2e", 0.8264, 0.25, 0.9093], ["O", "2e", 0.9454, 0.25, 0.6534]], "relaxed_in": "r²SCAN+D4", "starting_structure": "a measured one from the Crystallography Open Database", "before_relaxation": {"space_group": "P2_1/m", "cell": {"a": 8.571, "b": 3.804, "c": 9.135, "beta": 101.57}, "sites": [["Na", "2e", 0.008, 0.25, 0.154], ["Na", "2e", 0.182, 0.25, 0.595], ["Ti", "2e", 0.5278, 0.25, 0.2806], ["Ti", "2e", 0.642, 0.25, 0.9811], ["Ti", "2e", 0.7467, 0.25, 0.673], ["O", "2e", 0.291, 0.25, 0.313], ["O", "2e", 0.405, 0.25, 0.031], ["O", "2e", 0.497, 0.25, 0.745], ["O", "2e", 0.64, 0.25, 0.473], ["O", "2e", 0.721, 0.25, 0.195], ["O", "2e", 0.814, 0.25, 0.885], ["O", "2e", 0.938, 0.25, 0.645]]}}, "values": {"volume_Å3_per_atom": 11.98, "density_g_per_cm3": 3.48, "formation_energy_eV_per_atom": -3.059, "band_gap_eV": 3.59, "least_direct_gap_eV": 3.6, "magnetic_order": "none"}, "measured": ["Measured at an unlisted temperature: a = 8.571 Å, b = 3.804 Å, c = 9.135 Å and β = 101.57° (Andersson and Wadsley, Acta Crystallographica 14, 1245, 1961; COD 2310331). The relaxed volume is 1.5% smaller. In the measured cell, the relaxed fractional coordinates put every atom within 0.23 Å of its measured place."], "notes_on_the_results": {"notes": ["Relaxed Na₂Ti₃O₇: space group P2_1/m, 24 atoms in the primitive cell, 11.98 Å³ per atom, 3.48 g/cm³", "Neighbours: Na1 has 7 O at 2.44 to 2.70 Å. Na2 has 9 O (3 at 2.22 to 2.47 and 6 at 2.79 to 2.94 Å). Ti1 and Ti2 have 6 O at 1.76 to 2.18 Å [TiO₆ octahedron, uneven bonds, angles 78 to 105°]. Ti3 has 6 O (1 at 1.72 and 5 at 1.95 to 2.25 Å) [TiO₆ octahedron, uneven bonds, angles 76 to 104°]. O1 has 3 Ti (2 at 1.95 and 1 at 2.04 Å) and 2 Na at 2.70 and 2.85 Å. O2 has 4 Ti (2 at 1.97, 1 at 2.16 and 1 at 2.18 Å). O3 has 4 Ti (2 at 1.94, 1 at 2.18 and 1 at 2.25 Å, the nearest two 153° apart). O4 has 2 Ti at 1.76 and 1.96 Å (171° apart) and 2 Na at 2.47 Å. O5 has 2 Ti at 1.83 and 1.96 Å (107° apart) and 3 Na (1 at 2.45 and 2 at 2.79 Å). O6 has 2 Ti at 1.80 and 2.09 Å (106° apart) and 3 Na (1 at 2.44 and 2 at 2.56 Å). O7 has 1 Ti at 1.72 Å and 5 Na (1 at 2.22, 2 at 2.53 and 2 at 2.92 Å). The shortest Na–Ti distance is 3.02 Å, Ti–Ti 3.05 Å and Na–Na 3.45 Å.", "DFT ends in this structure both from the starting structure and from a learned potential's guess.", "Formation energy: −3.059 eV per atom, from bcc Na (space group Im-3m), ω-Ti (space group P6/mmm; r²SCAN+D4 puts this form 18 meV per atom lower than hcp Ti) and O₂ molecules.", "Magnetism: no moments survive from a start with parallel spins.", "Band gap (r²SCAN+D4): 3.59 eV, indirect, from Γ to the zone-boundary point k = (0, 0, 0.5). The least direct gap is 3.60 eV, at Γ. Here k is in the reciprocal axes of the conventional cell."]}, "run_times": {"this_calculation": ["The learned potential PET-MAD, first guess at the structure, which DFT may not use (24 atoms): 17 s on 4 vCPUs (Intel Xeon).", "r²SCAN+D4 single point, 2 runs (24 atoms, 36 k-points, spin-polarised): 31 to 37 s each on 4 vCPUs (AMD EPYC).", "r²SCAN+D4 single point (24 atoms, 150 k-points): 8 s on 16 vCPUs (AMD EPYC).", "r²SCAN+D4 relaxation, 2 runs (24 atoms): 23 s (36 k-points, 8 steps) and 30 s (30 k-points, 9 steps) on 16 vCPUs (AMD EPYC).", "r²SCAN+D4 single point with band energies, 2 runs (24 atoms, 36 k-points): 9 s (bands at 93 k-points) and 12 s (bands at 36 k-points) on 16 vCPUs.", "Together these used 28 vCPU-minutes."]}}